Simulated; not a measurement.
{"formula": "Tl2HgSnTe4", "space_group": "I-42m", "property": "effective masses", "method": {"name": "r²SCAN+rVV10 without spin–orbit coupling or phonons, as the bare bands' conductivity masses, averaged over each edge's carriers at 300 K", "program": "The DFT code and BoltzTraP2 26.3.1"}, "notes": ["A carrier's mass is the harmonic mean over directions.", "The distance to the next band is the least at one k-point, among the states within 0.1 eV of the edge.", "Spin–orbit coupling on its heavy atoms can change the masses markedly.", "Coordinates of k are in the reciprocal axes of the conventional cell."], "caution": "Some of these results are doubtful; see the notes after them.", "structure": {"cell": {"a": 8.491, "c": 7.223}, "sites": [["Tl", "4c", 0, 0.5, 0], ["Hg", "2a", 0, 0, 0], ["Sn", "2b", 0, 0, 0.5], ["Te", "8i", 0.1819, 0.1819, 0.2606]], "relaxed_in": "r²SCAN+rVV10", "starting_structure": "a measured one from the Crystallography Open Database"}, "values": {"electron_mass_mₑ": 0.16, "electron_masses_by_direction_mₑ": {"in the ab plane": 0.19, "along c": 0.13}, "electron_density_of_states_mass_mₑ": 0.4, "effective_density_of_conduction_states_at_300_K_per_cm3": 6.3e+18, "conduction_bottom_at": "near k = (0.5, 0.5, 0.27)", "distance_to_the_next_conduction_band_eV": 1.76, "hole_mass_mₑ": 0.42, "hole_masses_by_direction_mₑ": {"in the ab plane": 0.31, "along c": 1.2}, "hole_density_of_states_mass_mₑ": 0.48, "effective_density_of_valence_states_at_300_K_per_cm3": 8.3e+18, "valence_top_at": "zone-boundary point k = (1, 0, 0)", "distance_to_the_next_valence_band_eV": 0.6}, "ground_state": {"method": "r²SCAN+rVV10", "program": "dft", "energy_above_hull_meV_per_atom": 0, "magnetic_order": "none"}, "notes_on_the_results": {"notes": ["The gap of these bands, 0.22 eV, is well under HSE06's with spin–orbit coupling, 0.38, so a light band's mass is probably too light.", "The remaining notes are on the crystal's structure and ground state.", "In r²SCAN+rVV10, a gap as narrow as this crystal's is often half the real one, or less."], "on_the_method": {"known_error": "These bands' gap is far from HSE06's, which our tests don't cover, and a light band's mass can then be off by a factor of two or more."}}, "run_times": {"this_property": ["r²SCAN+rVV10 single point with band energies, 2 runs (8 atoms, 5×5×5 k-mesh): 13 s (bands at 1 k-point) and 17 s (bands at 27 k-points) on 4 vCPUs (AMD EPYC).", "r²SCAN+rVV10 single point with band energies, 5 runs (8 atoms, 5×5×5 k-mesh): from 17 s (bands at 240 k-points) to 29 s (bands at 320 k-points) on 16 vCPUs (AMD EPYC), summing to 1.8 min.", "BoltzTraP2, band interpolation and Boltzmann transport (8 atoms, 2 bands, 601 irreducible k-points): 11 s on 4 vCPUs (Intel Xeon).", "Together these used 31 vCPU-minutes."]}}